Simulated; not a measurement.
{"formula": "LaPS4", "space_group": "I4_1/acd", "property": "point defect", "of": {"defect": "Hf on La's site", "site": ["La", "8a", 0, 0.25, 0.375]}, "method": {"name": "r²SCAN+rVV10 supercell at one k-point, searched from several starting structures in PBEsol, corrected for its size, and set against HSE06's band edges", "program": "VASP 6.6.1, with our DFT code for the band edges and the permittivity, and pydefect 0.10.1 for the correction", "known_error": "Twenty donors' levels were 0.15 eV from measured ones on average, but the seven deeper than 0.1 eV were 0.4 off and the worst 1.4; formation energies were 0.5 eV off for Schottky and Frenkel pairs, nearly all in halides, and a like calculation of neutral oxygen vacancies was 0.8 eV off."}, "notes": ["Charges from +1 to −1 were calculated, in a supercell of 48 atoms whose images lie 11.0 Å apart. There, at one mean-value k-point, away from Γ, VASP relaxed eleven defect structures with PBEsol, and then, with r²SCAN+rVV10, the best at each charge that the defect held. A relaxation stops, often at its first step in the second functional, once it is predicted to gain under 4 meV more in the first or 8 meV in the second, and that gain is counted. One that runs out of steps may have up to 50 meV left. The size correction (after Kumagai and Oba) uses a static permittivity of 9.0 to 10.7 by axis. Of two sites it is on the one that is lowest at a charge of +1, by 0.20 eV in PBEsol. Its other charges were started only there, and on another site its levels may differ.", "Where Hf has a partly filled d or f shell, its levels are less sure, since r²SCAN misplaces such a shell. Much of the conduction-band bottom lies on La, whose 4f levels r²SCAN+rVV10 misplaces, so the defect's levels are less sure than usual.", "Places off the site weren't searched at a charge of +1, and so small an ion may lie lower at one. Only the nearest neighbours are listed, so longer bonds may be left out. HSE06 often makes so wide a gap too narrow, by a few tenths of an eV or, in the widest, by over 2 eV, so levels may lie further from one edge or both than is given, and one just inside the true gap may be missed. The edges' error also passes into the formation energies of charged states, and of those with a shallow or localised carrier.", "The remaining notes are on the crystal's structure and ground state.", "The gap in r²SCAN+rVV10 is typically 20 to 30% too narrow, by our tests."], "caution": "The crystal's structure or ground state is in some doubt; see the notes after the results.", "values": {"host_band_gap_eV": 3.54, "stable_charges": [1, -1], "further_charges_may_be_stable": true, "transition_levels": [{"charges": "+1/-1", "above_valence_band_eV": 2.55, "below_conduction_band_eV": 0.99}], "formation_energy_with_fermi_level_at_valence_band_top_eV": {"+1": -0.62, "0": 2.01, "-1": 4.47}, "formation_energy_with_fermi_level_in_mid_gap_eV": 1.15, "growth_for_these_energies": {"favours_the_defect": "most", "chemical_potentials_from_elements_at_0_K_eV": {"Hf": -4.62, "La": -6.38}, "in_equilibrium_with": ["solid HfS₂ from the Materials Project", "solid HfP₂S₆ from the Materials Project"]}, "capture_of_a_carrier": {"charge_before": -1, "captures": "hole", "zero_phonon_line_eV": 2.46, "relaxation_energy_eV": 1.0, "mean_phonon_energy_meV": 24, "huang_rhys_factor": 42.0, "classical_barrier_to_nonradiative_capture_eV": 0.54, "emission_peak_if_radiative_eV": 1.46, "emission_width_at_300_K_eV": 0.55}}, "structure": {"origin_choice": 2, "cell": {"a": 11.003, "c": 19.516}, "sites": [["La", "8a", 0, 0.25, 0.375], ["La", "8b", 0, 0.25, 0.125], ["P", "16e", 0.0363, 0, 0.25], ["S", "32g", 0.0703, 0.0017, 0.8356], ["S", "32g", 0.095, 0.112, 0.0018]], "relaxed_in": "r²SCAN+rVV10", "starting_structure": "a calculated one from the Materials Project"}, "ground_state": {"method": "r²SCAN+rVV10", "program": "our DFT code", "energy_above_hull_meV_per_atom": 0, "magnetic_order": "none"}, "notes_on_the_results": {"notes": ["Aligned by the mean electrostatic potential, HSE06's valence-band top lies 0.39 eV below r²SCAN+rVV10's, and its conduction-band bottom 0.28 eV above r²SCAN+rVV10's, whose gap is 2.86 eV with the supercell's settings. Unless it is said below, a deep level stays put while those edges move, so its depth changes by that edge's shift.", "The level (+1/−1) takes more than one electron at once, but there the charge 0 lies 0.08 eV higher, so near that a negative U isn't shown.", "At a charge of +1, it has 8 S at 2.64 to 2.89 Å, where La had 8 S at 2.94 to 3.09 Å. At a charge of −1, it has 7 S at 2.36 to 2.89 Å, where La had 8 S at 2.94 to 3.09 Å (of which 1 S is now 4.09 Å away), and lies 0.5 Å off the site, and 3 S atoms have moved 0.7 to 0.8 Å off their sites.", "At a charge of −1 the defect can capture a hole from the valence-band top, which frees 2.46 eV. The atoms then move, by 7.4 amu^½ Å in mass-weighted distance, and give 1.00 eV to phonons, so the emission peaks at 1.46 eV. Of that relaxation, 0.13 eV is the correction for the cell's size, mostly for the ions' polarisation beyond it. The motion and its forces are only those within the cell. By the forces that set off that motion, the phonons' mean energy is 24 meV, and so the Huang–Rhys factor is 42. That makes the band 0.36 eV wide at half its height in the cold, and 0.55 eV at 300 K. The two states' parabolas cross 0.54 eV up, which is the classical barrier to capture without light. Any error in HSE06's gap passes into these energies. This capture is at the level (0/−1), 2.46 eV above the valence-band top and 1.07 eV below the conduction-band bottom. That isn't among the levels above, since the state at a charge of 0 misses being stable by 0.08 eV where it comes nearest. In that state, with one unpaired electron and 65% of the atoms' spin on one Hf, it has 7 S at 2.63 to 2.81 Å, where La had 8 S at 2.94 to 3.09 Å (of which 1 S is now 4.03 Å away), and lies 0.4 Å off the site. Stiff modes rule the phonons' mean energy, so the Huang–Rhys factor is a lower bound. The hole is taken from its band's edge, though by this method it first traps itself in this crystal, by 0.26 eV, which would lower the zero-phonon line by as much. In our tests in GaN, this method's emission peaks were 0.15 to 0.9 eV too low.", "With the Fermi level less than 0.62 eV above the valence-band top its energy is below zero, so it would form until it had pushed the Fermi level back.", "The remaining notes are on the crystal's structure and ground state.", "Learned potentials relaxed some other structures of this formula and put them higher, and DFT didn't calculate them, so one may still be lower."]}, "run_times": {"this_property": ["Our DFT code, r²SCAN single point (48 atoms, 2×2×2 k-mesh): 24 s on 4 vCPUs (AMD EPYC).", "Our DFT code, r²SCAN single point (48 atoms, 32 k-points): 17 s on 16 vCPUs (AMD EPYC).", "Our DFT code, r²SCAN single point with band energies, 4 runs (48 atoms): from 15 s (2×2×2 k-mesh, bands at 11 k-points) to 32 s (2×2×2 k-mesh, bands at 32 k-points) on 16 vCPUs (AMD EPYC), summing to 81 s.", "Our DFT code, HSE06 single point with band energies (48 atoms, 9 k-points, bands at 2 k-points): 6.1 min on 32 vCPUs (AMD EPYC).", "Our DFT code, r²SCAN DFPT Γ-point phonons, permittivity and Born charges with their ground state (48 atoms, 16 k-points, further k-points of its own for the field's response): 2.8 min on 16 vCPUs (AMD EPYC).", "pydefect, finite-size charge corrections, 11 runs: 2 s each on 4 vCPUs (AMD EPYC), summing to 22 s.", "Its runs, timed or not, include those on the perfect crystal, and any on an element, but not those behind its hull of competing phases."]}}